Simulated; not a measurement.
{"formula": "Y3Te2Se2", "space_group": "C2/m", "property": "Bader charges", "method": {"name": "r²SCAN+rVV10, with Bader's analysis of the density", "program": "our DFT code", "known_error": "In our tests on over 100 crystals, our DFT code's and VASP's mean charges of an element differed by 0.01 e in the median, and by about 0.3 e at most, in perchlorates, where our DFT code's match a calculation with all the electrons."}, "notes": ["A Bader charge is not an oxidation state: in a salt it's usually smaller, and in an alloy it also counts how the atoms share the space.", "Our own script averages the atoms' charges, and gives any maximum of the density on a bond between two like atoms of a non-metal or metalloid to those atoms.", "Electrons between the atoms, as in an electride, count as an atom's unless the density has a maximum there.", "The values leave out spin–orbit coupling."], "structure": {"cell": {"a": 13.653, "b": 4.125, "c": 7.355, "beta": 98.69}, "sites": [["Y", "2a", 0, 0, 0], ["Y", "4i", 0.2459, 0, 0.7544], ["Te", "4i", 0.1172, 0, 0.3807], ["Se", "4i", 0.3725, 0, 0.1104]], "relaxed_in": "r²SCAN+rVV10", "starting_structure": "a calculated one from the Alexandria database"}, "values": {"mean_charges_e": {"Y": 1.82, "Te": -1.26, "Se": -1.47}, "mean_basin_volumes_Å3": {"Y": 16.0, "Te": 44.1, "Se": 34.3}}, "ground_state": {"method": "r²SCAN+rVV10", "program": "our DFT code", "energy_above_hull_meV_per_atom": 6, "magnetic_order": "none"}, "run_times": {"this_property": ["Our DFT code, r²SCAN+rVV10 single point with Bader charges (7 atoms, 432 k-points): 16 s on 16 vCPUs (AMD EPYC)."]}}